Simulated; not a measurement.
{"series": "Loss of NEtMe from MH(NEtMe) as a radical, in the gas", "what_changes": "the central atom, M", "about": "These values are gathered from the members' own records, and the series may have further members that aren't given here. A pair of members is compared in the methods that have both. The methods disagree on it if two put it in opposite orders, each by more than any stated margin, and it's otherwise too close to tell if one is within that margin. Signs are counted likewise. A percentage is null where the mean size is within the margin. Agreement between methods doesn't show that they're right.", "quantities": [{"quantity": "the reaction's enthalpy at 298 K, in kJ/mol", "methods_and_checks": ["Single points, in Gaussian bases, on PBE0-D3(BJ) structures, with shared vibrational and spin–orbit terms. CCSD(T) is in a triple-zeta basis, with MP2's correction to quadruple zeta. A member may never have been made. The check that follows covers only the members that are marked as within it. On 36 measured main-group bond enthalpies (nearly all to H, halogens or alkyls, and none of them to Ga or In), ωB97M-V is off by a mean of 10 kJ/mol (3.1%), and passes the marks that were set beforehand."], "members": [{"member": "ZnH(NEtMe)", "note": "ωB97M-V's reaction energy is 25 kJ/mol below CCSD(T)'s 333 (both electronic), so the main value is unsure.", "ωB97M-V": 294.0, "PBE0-D3(BJ)": 279.1, "r²SCAN-D4": 276.1, "ωB97M(2)": 306.5, "CCSD(T)": 319.4}, {"member": "SeH(NEtMe)", "ωB97M-V": 195.5, "PBE0-D3(BJ)": 194.0, "r²SCAN-D4": 180.6, "ωB97M(2)": 209.5, "CCSD(T)": 204.5}, {"member": "TeH(NEtMe)", "note": "TeH has a degenerate ground state, whose spin–orbit lowering (about 22 kJ/mol to first order) is treated only roughly, and may be missed in part or wholly. Every method shares that error.", "ωB97M-V": 159.7, "PBE0-D3(BJ)": 158.3, "r²SCAN-D4": 143.6, "ωB97M(2)": 174.0, "CCSD(T)": 171.4}], "agreement": {"margin": 4.0, "all methods": {"on_each_member's_sign": {"agree": 3, "disagree": 0}, "on_each_pair's_order": {"agree": 3, "disagree": 0}}, "PBE0-D3(BJ) against ωB97M-V": {"on_each_member's_sign": {"agree": 3, "disagree": 0}, "on_each_pair's_order": {"agree": 3, "disagree": 0}, "mean_difference": -5.93, "mean_absolute_difference_as_percent_of_the_mean_size": 2.7, "mean_absolute_difference_in_changes_between_members_as_percent_of_their_mean_size": 10.1}, "r²SCAN-D4 against ωB97M-V": {"on_each_member's_sign": {"agree": 3, "disagree": 0}, "on_each_pair's_order": {"agree": 3, "disagree": 0}, "mean_difference": -16.3, "mean_absolute_difference_as_percent_of_the_mean_size": 7.5, "mean_absolute_difference_in_changes_between_members_as_percent_of_their_mean_size": 2.2}, "ωB97M(2) against ωB97M-V": {"on_each_member's_sign": {"agree": 3, "disagree": 0}, "on_each_pair's_order": {"agree": 3, "disagree": 0}, "mean_difference": 13.6, "mean_absolute_difference_as_percent_of_the_mean_size": 6.3, "mean_absolute_difference_in_changes_between_members_as_percent_of_their_mean_size": 1.3}, "CCSD(T) against ωB97M-V": {"on_each_member's_sign": {"agree": 3, "disagree": 0}, "on_each_pair's_order": {"agree": 3, "disagree": 0}, "mean_difference": 15.4, "mean_absolute_difference_as_percent_of_the_mean_size": 7.1, "mean_absolute_difference_in_changes_between_members_as_percent_of_their_mean_size": 12.2}}}, {"quantity": "the length of the bond that breaks, in Å", "methods_and_checks": ["Relaxed in PBE0-D3(BJ), in the DFT code. On 33 measured gas-phase bond lengths, PBE0-D3(BJ) is off by a mean of 0.009 Å (0.5%), and passes the marks that were set beforehand."], "members": [{"member": "ZnH(NEtMe)", "PBE0-D3(BJ)": 1.807}, {"member": "SeH(NEtMe)", "PBE0-D3(BJ)": 1.842}, {"member": "TeH(NEtMe)", "PBE0-D3(BJ)": 2.022}]}]}